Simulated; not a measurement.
{"formula": "Co3O4", "space_group": "Fd-3m", "property": "altermagnetism and spin splitting", "method": {"name": "r²SCAN+U (U = 2.3 eV on Co)", "program": "dft", "known_error": "Its classing of a given order agreed with a second analysis for all 137 antiferromagnets in our tests, so it is as sure as the calculated order and structure."}, "notes": ["The remaining notes are on the crystal's structure and ground state.", "In our tests on oxides, the gap in r²SCAN with a U missed measured ones by 0.5 eV on average, and was about as often too wide as too narrow.", "r²SCAN+U can choose the wrong magnetic order, or give one to a crystal that really has none."], "values": {"is_altermagnet": false, "largest_spin_moment_within_a_sphere_μB": 2.45}, "measured": ["Measured: ordered moment 3.25 μB (for Co, 4.2 K, Co2+ site).", "Measured: ordered moment 3.02 μB (normal spinel, for Co).", "Measured: ordered moment 3.26 μB (spinel, for Co, 4.2 K, Co2+ on tetrahedral A sites)."], "structure": {"origin_choice": 2, "cell": {"a": 8.084}, "sites": [["Co", "8a", 0.125, 0.125, 0.125], ["Co", "16d", 0.5, 0.5, 0.5], ["O", "32e", 0.2639, 0.2639, 0.2639]], "relaxed_in": "r²SCAN+U (U = 2.3 eV on Co)", "starting_structure": "a measured one from the Crystallography Open Database"}, "ground_state": {"method": "r²SCAN+U", "program": "dft", "energy_above_hull_meV_per_atom": 0, "magnetic_order": "antiferromagnetic"}, "notes_on_the_results": {"notes": ["In the calculated order, spins are opposed in 3/4 of the Co1–Co1 pairs at 3.50 Å. An element's sites are numbered as they come in the structure. The real crystal's pattern can be another.", "It isn't an altermagnet, since a translation takes one spin's atoms to the other's, which makes the two spins' bands the same at every k-point. None of the orders that were searched is one."]}}